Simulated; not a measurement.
{"formula": "MgIn2Te2Se2", "space_group": "C2", "property": "infrared spectrum", "method": {"name": "r²SCAN+rVV10, from the harmonic vibrations at Γ and the Born charges, with the response to a field in r²SCAN", "program": "dft", "known_error": "In our tests of r²SCAN on 200 measured infrared and Raman lines of 41 crystals, half of the frequencies were within 1.6% and nine in ten within 7%, soft ones worst, but no intensity was compared with a measurement."}, "notes": ["By symmetry, the optical modes are 8A + 10B, seen in both Raman and infrared spectra.", "Only a few kinds of bond are examined in naming a mode's motion, so it may also stretch others.", "The lines are at their harmonic, transverse frequencies. Stability away from Γ wasn't calculated. Intensities are areas, averaged over directions and for a mole of the formula as it's written. A relative one has the largest as 100. Brackets give the direction of the field that is absorbed. Only the main shares of the kinetic energy are given.", "The values leave out spin–orbit coupling.", "The remaining notes are on the crystal's structure and ground state.", "The gap in r²SCAN+rVV10 is typically 20 to 30% too narrow, by our tests.", "With spin–orbit coupling a gap in r²SCAN+rVV10 is usually too narrow, so it needn't be nearer the real one than the gap without."], "values": {"infrared_active_lines": 18, "strongest_line_cm-1": 268, "its_intensity_km_per_mol": 271, "total_intensity_km_per_mol": 1370, "highest_polar_longitudinal_frequency_cm-1": 287, "lines": [{"frequency_cm-1": 54, "symmetry": "B (⊥ b)", "relative_intensity": 0, "raman_active": true, "kinetic_energy": "Te 43%, In 31%, Se 20%"}, {"frequency_cm-1": 60, "symmetry": "B (⊥ b)", "relative_intensity": 2, "raman_active": true, "kinetic_energy": "In 45%, Se 30%, Te 22%"}, {"frequency_cm-1": 69, "symmetry": "B (⊥ b)", "relative_intensity": 0, "raman_active": true, "kinetic_energy": "Te 63%, In 30%"}, {"frequency_cm-1": 71, "symmetry": "A (∥ b)", "relative_intensity": 4, "raman_active": true, "kinetic_energy": "Te 50%, In 28%"}, {"frequency_cm-1": 82, "symmetry": "B (⊥ b)", "relative_intensity": 4, "raman_active": true, "kinetic_energy": "Se 70%, In 21%"}, {"frequency_cm-1": 83, "symmetry": "A (∥ b)", "relative_intensity": 7, "raman_active": true, "kinetic_energy": "In 45%, Te 43%"}, {"frequency_cm-1": 111, "symmetry": "A (∥ b)", "relative_intensity": 3, "raman_active": true, "kinetic_energy": "Se 68%, Te 28%"}, {"frequency_cm-1": 144, "symmetry": "A (∥ b)", "relative_intensity": 0, "raman_active": true, "kinetic_energy": "Te 51%, Se 38%"}, {"frequency_cm-1": 152, "symmetry": "A (∥ b)", "relative_intensity": 9, "raman_active": true, "kinetic_energy": "Te 73%"}, {"frequency_cm-1": 169, "symmetry": "B (⊥ b)", "relative_intensity": 50, "raman_active": true, "kinetic_energy": "In 55%, Te 44%"}, {"frequency_cm-1": 179, "symmetry": "A (∥ b)", "relative_intensity": 34, "raman_active": true, "kinetic_energy": "Se 64%, In 29%", "motion": "stretches In–Se"}, {"frequency_cm-1": 181, "symmetry": "B (⊥ b)", "relative_intensity": 43, "raman_active": true, "kinetic_energy": "In 62%, Te 37%"}, {"frequency_cm-1": 191, "symmetry": "B (⊥ b)", "relative_intensity": 25, "raman_active": true, "kinetic_energy": "Se 52%, In 44%", "motion": "stretches In–Se"}, {"frequency_cm-1": 196, "symmetry": "A (∥ b)", "relative_intensity": 40, "raman_active": true, "kinetic_energy": "Se 56%, In 38%", "motion": "stretches In–Se"}, {"frequency_cm-1": 199, "symmetry": "B (⊥ b)", "relative_intensity": 42, "raman_active": true, "kinetic_energy": "Se 58%, In 42%", "motion": "stretches In–Se"}, {"frequency_cm-1": 230, "symmetry": "B (⊥ b)", "relative_intensity": 76, "raman_active": true, "kinetic_energy": "Mg 87%"}, {"frequency_cm-1": 268, "symmetry": "B (⊥ b)", "relative_intensity": 100, "raman_active": true, "kinetic_energy": "Mg 84%", "motion": "stretches Mg–Se"}, {"frequency_cm-1": 269, "symmetry": "A (∥ b)", "relative_intensity": 66, "raman_active": true, "kinetic_energy": "Mg 83%", "motion": "stretches Mg–Se"}]}, "structure": {"cell": {"a": 8.548, "b": 11.88, "c": 6.066, "beta": 133.76}, "sites": [["Mg", "2a", 0, 0, 0], ["In", "2a", 0, 0.5098, 0], ["In", "2b", 0, 0.2686, 0.5], ["Te", "4c", 0.225, 0.6492, 0.5089], ["Se", "4c", 0.2443, 0.8795, 0.9829]], "relaxed_in": "r²SCAN+rVV10", "starting_structure": "a calculated one, made by putting other elements into a structure from the Materials Project or the Crystallography Open Database and relaxing it with the learned potential PET-OMat"}, "ground_state": {"method": "r²SCAN+rVV10", "program": "dft", "energy_above_hull_meV_per_atom": 41, "magnetic_order": "none"}, "notes_on_the_results": {"notes": ["The Born charges, as means over directions and each element's atoms, are 1.99 for Mg, 2.72 for In, −1.64 for Te and −2.08 for Se. A line's dipole needn't follow from the mean Born charges, since their principal values run from −2.17 to −0.82 for Te and from −2.66 to −1.31 for Se."]}, "run_times": {"this_property": ["r²SCAN+rVV10 finite-difference Γ-point phonons with their ground state (7 atoms, 75 k-points): 67 s on 16 vCPUs (AMD EPYC).", "r²SCAN DFPT permittivity and Born charges with their ground state (7 atoms, 75 k-points, 360-point k-mesh for the density and further k-points of its own for the field's response): 89 s on 16 vCPUs (AMD EPYC).", "Together these used 42 vCPU-minutes."]}}